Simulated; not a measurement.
{"formula": "CsKGa2I8", "space_group": "R-3", "property": "relaxed structure and formation energy", "method": {"name": "r²SCAN+rVV10", "program": "our DFT code"}, "notes": ["A learned potential took the relaxation's first steps, and DFT finished it. No distortion of lower symmetry was looked for, except any that an order of spins or orbitals brings, so the crystal may be unstable against one.", "The values with spin–orbit coupling rest on a further run, with no atom moved. All the others leave it out. In our tests on six compounds, our DFT code and VASP differed by 0.01 eV per atom on average in the coupling's effect on the formation energy.", "The hull is built from a list of measured and predicted phases of these elements, in the same method. Most of those were relaxed by a learned potential and then loosely by DFT, which in a few left the potential's cell as it was.", "A label such as I1 counts that element's sites, in the structure's order.", "The formation energy is relative to bcc Cs, bcc K, α-Ga and solid I₂.", "Our list of phases has no other structure of this formula, so none was compared.", "The gap of a halide in r²SCAN+rVV10 is typically 25 to 35% too narrow, by our tests.", "With spin–orbit coupling a gap in r²SCAN+rVV10 is usually too narrow, so it needn't be nearer the real one than the gap without."], "values": {"formation_energy_eV_per_atom": -1.0, "energy_above_hull_meV_per_atom": 11, "cohesive_energy_eV_per_atom": 2.62, "band_gap_eV": 3.19, "gap_is_direct": true, "least_direct_gap_eV": 3.19, "density_g_per_cm3": 4.19, "volume_Å3_per_atom": 43.8, "magnetic_order": "none", "formation_energy_with_spin_orbit_eV_per_atom": -0.987, "band_gap_with_spin_orbit_eV": 2.9, "least_direct_gap_with_spin_orbit_eV": 2.9, "dimensions_of_bonding": 3, "is_polar": false, "nearest_neighbours_Å": {"Ga–I": 2.55, "K–I": 3.49, "Cs–I": 4.04}, "neighbours": {"Cs": "12 I (6 at 4.04 and 6 at 4.36 Å) [CsI₁₂ cuboctahedron]", "K": "6 I at 3.49 Å [KI₆ octahedron]", "Ga": "4 I (1 at 2.55 and 3 at 2.57 Å) [GaI₄ tetrahedron]", "I1": "1 Ga at 2.55 Å and 3 Cs at 4.36 Å", "I2": "1 Ga at 2.57 Å, 1 K at 3.49 Å and 1 Cs at 4.04 Å"}, "lowest_mixture_of_other_formulas": [{"formula": "CsGaI4", "space_group": "P2_1/c", "share_of_atoms": 0.5, "formation_energy_eV_per_atom": -1.044, "structure_is_by_analogy": true}, {"formula": "KGaI4", "space_group": "P2_1/c", "share_of_atoms": 0.5, "formation_energy_eV_per_atom": -0.978, "structure_is_from": "the Materials Project"}], "energy_above_that_mixture_meV_per_atom": 11}, "structure": {"cell": {"a": 7.542, "c": 32.006}, "sites": [["Cs", "3a", 0, 0, 0], ["K", "3b", 0, 0, 0.5], ["Ga", "6c", 0, 0, 0.2565], ["I", "6c", 0, 0, 0.3361], ["I", "18f", 0.009, 0.3816, 0.5633]], "relaxed_in": "r²SCAN+rVV10", "before_relaxation": {"source": "a calculated one from the Alexandria database", "space_group": "R-3", "cell": {"a": 7.793, "c": 33.737}, "sites": [["Cs", "3a", 0, 0, 0], ["K", "3b", 0, 0, 0.5], ["Ga", "6c", 0, 0, 0.2554], ["I", "6c", 0, 0, 0.332], ["I", "18f", 0.004, 0.3827, 0.5641]]}}, "notes_on_the_results": {"notes": ["No moments survive from a start with parallel spins.", "The band gap is direct, at Γ."], "on_the_method": {"known_error": "On compounds with a large volume per atom in our tests, it missed measured formation enthalpies by 0.06 eV per atom and volumes by 1.7% on average. Its competing phases and elements may have used any of our builds. Put on one zero, their energies agreed within 0.13 meV per atom in nine of ten, but about one magnetic run in fifty ended in another state."}}, "run_times": {"relaxation_and_ground_state": ["The learned potential PET-MAD, first guess at the structure, which DFT may not use (12 atoms): 19 s on 4 vCPUs (Intel Xeon).", "Our DFT code, r²SCAN+rVV10 single point, 2 runs (12 atoms): 10 s (16 k-points) and 24 s (25 k-points, spin-polarised) on 4 vCPUs (Intel Xeon).", "Our DFT code, r²SCAN+rVV10 relaxation, 2 runs (12 atoms): 8 s (25 k-points, 7 steps) and 14 s (81 k-points, 2 steps) on 16 vCPUs.", "Our DFT code, r²SCAN+rVV10 single point with band energies (12 atoms, 25 k-points, bands at 32 k-points): 16 s on 16 vCPUs (Intel Xeon).", "Our DFT code, r²SCAN+rVV10 single point with band energies (12 atoms, 25 k-points, bands at 3 k-points): 22 s on 4 vCPUs (Intel Xeon).", "Our DFT code, r²SCAN+rVV10+SOC single point with band energies, 2 runs (12 atoms, 16 k-points): 12 s (with a search for the band edges over many further k-points) and 14 s (bands at 8 k-points) on 16 vCPUs (Intel Xeon).", "Together these used 22 vCPU-minutes."]}}